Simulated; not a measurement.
{"formula": "Y2Pd2Sn", "space_group": "P4/mbm", "property": "relaxed structure and formation energy", "method": {"name": "r²SCAN", "program": "dft", "known_error": "On alloys and other crystals with few anions or none in our tests, it missed measured formation enthalpies by 0.05 eV per atom and volumes by 1.5% on average. Its competing phases and elements may have used any of our builds. Put on one zero, their energies agreed within 0.13 meV per atom in nine of ten, but about one magnetic run in fifty ended in another state."}, "notes": ["A learned potential took the relaxation's first steps, and DFT finished it. No distortion of lower symmetry was looked for, except any that an order of spins or orbitals brings, so the crystal may be unstable against one.", "The values with spin–orbit coupling rest on a further run, with no atom moved. All the others leave it out.", "The hull is built from a list of measured and predicted phases of these elements, in the same method. Most of those were relaxed by a learned potential and then loosely by DFT, which in a few left the potential's cell as it was.", "In our tests the cohesive energies of 22 transition metals missed by 0.4 eV per atom on average, and a compound carries its elements' errors in proportion.", "The states at the Fermi level are averaged over about 0.1 eV.", "The formation energy is relative to hcp Y (ferromagnetic in r²SCAN, unlike the real metal; the moments lower that metal by about 40 meV per Y atom), fcc Pd (ferromagnetic in r²SCAN, unlike the real metal; the moments lower that metal by about 10 meV per Pd atom) and grey Sn.", "r²SCAN puts grey tin, the reference for Sn, about 0.1 eV per atom too far below white tin, the metal (against the real difference in Mehl et al., arXiv:2010.07168). So a metal's formation energy can be about 0.1 eV too high for each Sn atom, as our fit to measured intermetallics also finds, with a wide scatter. That changes its energy above the hull only where elemental Sn is a competing phase."], "caution": "Some of these results are doubtful; see the notes after them.", "values": {"formation_energy_eV_per_atom": -0.964, "energy_above_hull_meV_per_atom": 0, "cohesive_energy_eV_per_atom": 4.9, "band_gap_eV": 0.0, "states_at_fermi_level_per_eV_per_atom": 0.5, "unenhanced_sommerfeld_coefficient_mJ_per_K2_per_mol_of_atoms": 1.18, "density_g_per_cm3": 7.72, "volume_Å3_per_atom": 21.91, "magnetic_order": "none", "formation_energy_with_spin_orbit_eV_per_atom": -0.961, "band_gap_with_spin_orbit_eV": 0.0, "states_at_fermi_level_with_spin_orbit_per_eV_per_atom": 0.5, "dimensions_of_bonding": 3, "is_polar": false, "nearest_neighbours_Å": {"Pd–Pd": 2.75, "Y–Pd": 2.84, "Pd–Sn": 3.02}, "neighbours": {"Y": "6 Pd (2 at 2.84 and 4 at 2.99 Å) and 4 Sn at 3.39 Å", "Pd": "1 Pd at 2.75 Å, 6 Y (2 at 2.84 and 4 at 2.99 Å) and 2 Sn at 3.02 Å", "Sn": "4 Pd at 3.02 Å and 8 Y at 3.39 Å"}, "shortest_distances_of_other_pairs_Å": {"Y–Y": 3.72, "Sn–Sn": 3.72}, "lowest_mixture_of_other_formulas": [{"formula": "YPdSn", "space_group": "Pnma", "share_of_atoms": 0.6, "formation_energy_eV_per_atom": -0.989, "structure_is_from": "the Materials Project"}, {"formula": "YPd", "space_group": "Cmcm", "share_of_atoms": 0.4, "formation_energy_eV_per_atom": -0.921, "structure_is_from": "the Materials Project"}], "energy_above_that_mixture_meV_per_atom": -2}, "structure": {"cell": {"a": 7.673, "c": 3.722}, "sites": [["Y", "4g", 0.1748, 0.6748, 0], ["Pd", "4h", 0.3731, 0.8731, 0.5], ["Sn", "2b", 0, 0, 0.5]], "relaxed_in": "r²SCAN", "before_relaxation": {"source": "a calculated one from the Alexandria database", "space_group": "P4/mbm", "cell": {"a": 7.757, "c": 3.707}, "sites": [["Y", "4g", 0.1731, 0.6731, 0], ["Pd", "4h", 0.3728, 0.8728, 0.5], ["Sn", "2b", 0, 0, 0.5]]}}, "notes_on_the_results": {"notes": ["Learned potentials relaxed some other structures of this formula and put them higher, and DFT didn't calculate them, so one may still be lower. The nearest is in space group Immm, and is estimated to lie about 30 meV per atom higher.", "The relaxed crystal is itself among the listed phases, one built by analogy with a form of Ce₂Pd₂Sn.", "No lower state came from starting with parallel or opposed spins."]}, "run_times": {"relaxation_and_ground_state": ["The learned potential PET-MAD, first guess at the structure, which DFT may not use (10 atoms): 11 s on 4 vCPUs (AMD EPYC).", "r²SCAN single point, 9 runs (10 atoms): from 8 s (192 k-points, light settings) to 27 s (160 k-points, spin-polarised, light settings) on 4 vCPUs (AMD EPYC), summing to 2.4 min.", "r²SCAN single point, 3 runs (20 atoms, 96 k-points, spin-polarised, light settings): 12 to 22 s each on 16 vCPUs (AMD EPYC), summing to 48 s.", "r²SCAN relaxation, 2 runs (10 atoms): 10 s (180 k-points, 5 steps) and 12 s (400 k-points, 4 steps) on 16 vCPUs (AMD EPYC).", "r²SCAN single point with band energies (10 atoms, 275 k-points, bands at 106 k-points): 8 s on 16 vCPUs (AMD EPYC).", "r²SCAN single point with density of states (10 atoms, 108 k-points, 864-point k-mesh for the density of states): 24 s on 4 vCPUs (AMD EPYC).", "r²SCAN+SOC single point with density of states (10 atoms, 108 k-points, 864-point k-mesh for the density of states): 27 s on 16 vCPUs (AMD EPYC).", "Together these used 40 vCPU-minutes."]}}